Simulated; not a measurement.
{"formula": "BaSrBiInO6", "space_group": "F-43m", "property": "band gap", "method": {"name": "HSE06, without phonons or spin–orbit coupling, but for the values that name the coupling", "program": "dft", "known_error": "In our tests on 31 oxides and halides of Zn, Cd, Ga, In, Ge, Sn or Sb, HSE06's gap was nearly always narrower than the measured one, by 0.55 eV on average."}, "notes": ["The change that spin–orbit coupling makes to the gap is from HSE06 made self-consistent with it."], "structure": {"cell": {"a": 8.398}, "sites": [["Ba", "4a", 0, 0, 0], ["Sr", "4b", 0.5, 0.5, 0.5], ["Bi", "4c", 0.25, 0.25, 0.25], ["In", "4d", 0.75, 0.75, 0.75], ["O", "24g", 0.0028, 0.25, 0.25]], "relaxed_in": "r²SCAN", "starting_structure": "a calculated one from the Materials Project"}, "values": {"band_gap_eV": 1.09, "gap_type": "direct", "valence_top_at": "Γ", "conduction_bottom_at": "Γ", "least_direct_gap_eV": 1.09, "band_gap_with_spin_orbit_eV": 1.1, "least_direct_gap_with_spin_orbit_eV": 1.1}, "ground_state": {"method": "r²SCAN", "program": "dft", "energy_above_hull_meV_per_atom": 46, "band_gap_eV": 0.29, "band_gap_with_spin_orbit_eV": 0.32, "magnetic_order": "none"}, "notes_on_the_results": {"notes": ["The coupling changes the ground state's gap by at most a third, and on average narrows its direct gaps by under a third of the least one, so the bands are taken not to be inverted by it.", "The remaining notes are on the crystal's structure and ground state.", "Another structure of this formula, one from the Materials Project in space group P4_2/nnm, lies 33 meV per atom below the crystal."]}, "run_times": {"this_property": ["HSE06 single point with band energies (10 atoms, 5×5×5 k-mesh, bands at 3 k-points): 27 s on 16 vCPUs (AMD EPYC).", "HSE06+SOC single point (10 atoms, 5×5×5 k-mesh): 2.0 min on 16 vCPUs (AMD EPYC).", "Together these used 39 vCPU-minutes."]}}